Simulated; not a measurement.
{"formula": "Sn2P2Se6", "space_group": "P2_1/c", "property": "point defect", "of": {"defect": "I on Se's site", "site": ["Se", "4e", 0.1048, 0.1881, 0.9412]}, "method": {"name": "r²SCAN+rVV10 supercell at one k-point, searched from several starting structures in PBEsol, corrected for its size, and set against HSE06's band edges", "program": "VASP 6.6.1, with our DFT code for the band edges and the permittivity, and pydefect 0.10.1 for the correction"}, "notes": ["Charges from +1 to −1 were calculated, in a supercell of 60 atoms whose images lie 10.3 Å apart. There, at one mean-value k-point, away from Γ, VASP relaxed 13 defect structures with PBEsol, and then, with r²SCAN+rVV10, the best at each charge that the defect held. A relaxation stops, often at its first step in the second functional, once it is predicted to gain under 4 meV more in the first or 8 meV in the second, and that gain is counted. One that runs out of steps may have up to 50 meV left. The size correction (after Kumagai and Oba) uses a static permittivity of 29 to 60 by axis. Of three sites it is on the one that is lowest at a charge of +1, by 0.01 and 0.10 eV in PBEsol. Its other charges were started only there, and on another site its levels may differ.", "I₂ is taken as no richer than at 1000 K and 1 bar, and all else is at 0 K.", "Only the nearest neighbours are listed, so longer bonds may be left out.", "The remaining notes are on the crystal's structure and ground state.", "The gap in r²SCAN+rVV10 is typically 20 to 30% too narrow, by our tests."], "caution": "Some of these results are doubtful; see the notes after them.", "values": {"host_band_gap_eV": 1.71, "stable_charges": [1, -1], "transition_levels": [{"charges": "+1/-1", "above_valence_band_eV": 1.08, "below_conduction_band_eV": 0.63}], "formation_energy_with_fermi_level_at_valence_band_top_eV": {"+1": 0.72, "-1": 2.88}, "formation_energy_with_fermi_level_in_mid_gap_eV": 1.58, "growth_for_these_energies": {"favours_the_defect": "most", "chemical_potentials_from_elements_at_0_K_eV": {"I": -1.06, "Se": -0.2}, "in_equilibrium_with": ["the phases into which the crystal would decompose, in its place", "I₂ gas at 1000 K and 1 bar", "elemental P", "solid SnSe₂ from the Materials Project", "solid SnP₂Se₆ (structure by analogy)"]}}, "structure": {"cell": {"a": 6.852, "b": 7.673, "c": 11.909, "beta": 124.36}, "sites": [["Sn", "4e", 0.2482, 0.128, 0.2891], ["P", "4e", 0.1224, 0.6062, 0.0673], ["Se", "4e", 0.1048, 0.1881, 0.9412], ["Se", "4e", 0.2912, 0.6985, 0.9646], ["Se", "4e", 0.3783, 0.0065, 0.7669]], "relaxed_in": "r²SCAN+rVV10", "starting_structure": "a measured one from the Crystallography Open Database"}, "ground_state": {"method": "r²SCAN+rVV10", "program": "our DFT code", "energy_above_hull_meV_per_atom": 12, "magnetic_order": "none"}, "notes_on_the_results": {"notes": ["Aligned by the mean electrostatic potential, HSE06's valence-band top lies 0.19 eV below r²SCAN+rVV10's, and its conduction-band bottom 0.17 eV above r²SCAN+rVV10's, whose gap is 1.35 eV with the supercell's settings. These values leave out spin–orbit coupling, which narrows the ground state's gap by 0.03 eV. Unless it is said below, a deep level stays put while those edges move, so its depth changes by that edge's shift.", "The level (+1/−1) takes more than one electron at once (negative U), and there the charge 0 lies 0.25 eV higher with its electron self-trapped (and its self-interaction taken out).", "At a charge of +1, it has 1 P at 2.46 Å, where Se had 1 P at 2.18 Å. At a charge of −1, it has 3 Sn at 2.94 to 3.37 Å and 1 Se at 3.48 Å, where Se had 1 P at 2.18 Å, 2 Sn at 2.87 to 3.43 Å and 1 Se at 3.60 Å (of which 1 P is now 3.86 Å away), and one P atom has moved 1.5 Å away from the defect's site.", "These energies put the crystal 12 meV per atom above its competing phases of other formulas, which is within the functional's error, so it is taken as level with them, which narrows the chemical potentials' range or fixes them.", "The following capture's numbers are only for information, and aren't settled, since one of its two states is never stable. At a charge of 0 the defect can capture a hole from the valence-band top, which frees 1.33 eV. The atoms then move, by 5.8 amu^½ Å in mass-weighted distance, and give 0.64 eV to phonons, so the emission peaks at 0.70 eV. Of that relaxation, 0.12 eV is the correction for the cell's size, mostly for the ions' polarisation beyond it. The motion and its forces are only those within the cell. By the forces that set off that motion, the phonons' mean energy is 14 meV, and so the Huang–Rhys factor is 44. That makes the band 0.23 eV wide at half its height in the cold, and 0.43 eV at 300 K. The two states' parabolas cross 0.19 eV up, which is the classical barrier to capture without light. Any error in HSE06's gap passes into these energies. This capture is at the level (+1/0), 1.33 eV above the valence-band top and 0.38 eV below the conduction-band bottom. That isn't among the levels above, since the state at a charge of 0 misses being stable by 0.25 eV where it comes nearest. In that state the electron traps itself. 28% of its orbital is on one I, with 23% on one P and 18% in all on two Se, up to 4.4 Å away. The I's bond to P, of 2.46 Å, lengthens by 0.31 Å, and its bond to Sn, of 3.41 Å, shortens by 0.16 Å. The I moves 0.33 Å relative to those neighbours.", "With the Fermi level at the valence-band top, the formation energy is 2.06 eV at a charge of 0. By these runs that charge is never stable.", "Another form of this crystal is 2 meV per atom lower, so this one may be unstable to a distortion that this supercell can't hold."], "on_the_method": {"known_error": "Twenty donors' levels were 0.15 eV from measured ones on average, but the seven deeper than 0.1 eV were 0.4 off and the worst 1.4; formation energies were 0.5 eV off for Schottky and Frenkel pairs, nearly all in halides, and a like calculation of neutral oxygen vacancies was 0.8 eV off."}}, "run_times": {"this_property": ["Our DFT code, r²SCAN single point (20 atoms, 24 k-points): 20 s on 4 vCPUs (AMD EPYC).", "Our DFT code, r²SCAN single point (20 atoms, 72 k-points): 13 s on 16 vCPUs (AMD EPYC).", "Our DFT code, r²SCAN single point with band energies, 3 runs (20 atoms, 24 k-points): from 14 s (bands at 44 k-points) to 22 s (bands at 71 k-points) on 16 vCPUs (AMD EPYC), summing to 52 s.", "Our DFT code, HSE06 single point with band energies (20 atoms, 36 k-points, bands at 6 k-points): 5.8 min on 32 vCPUs (AMD EPYC).", "Our DFT code, r²SCAN single point with band energies (20 atoms, 36 k-points, bands at 4 k-points): 24 s on 4 vCPUs (AMD EPYC).", "Our DFT code, r²SCAN DFPT Γ-point phonons, permittivity and Born charges with their ground state (20 atoms, 36 k-points, further k-points of its own for the field's response): 3.4 min on 16 vCPUs (AMD EPYC).", "Our DFT code, r²SCAN DFPT Γ-point phonons with their ground state (20 atoms, 120 k-points): 3.2 min on 16 vCPUs (AMD EPYC).", "pydefect, finite-size charge corrections, 30 runs: 2 to 5 s each on 4 vCPUs, summing to 90 s.", "Its runs, timed or not, include those on the perfect crystal, and any on an element, but not those behind its hull of competing phases."]}}